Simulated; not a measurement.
{"formula": "Bi4O3(BO3)2", "space_group": "P2_1/c", "property": "infrared spectrum", "method": {"name": "r²SCAN, from the harmonic vibrations at Γ and the Born charges", "program": "dft", "known_error": "In our tests of r²SCAN on 200 measured infrared and Raman lines of 41 crystals, half of the frequencies were within 1.6% and nine in ten within 7%, soft ones worst, but no intensity was compared with a measurement."}, "notes": ["By symmetry, the optical modes are 45Ag + 45Bg, seen in Raman spectra alone; and 44Au + 43Bu, seen in infrared spectra alone.", "Only a few kinds of bond are examined in naming a mode's motion, so it may also stretch others.", "The lines are at their harmonic, transverse frequencies. Stability away from Γ wasn't calculated. Intensities are areas, averaged over directions and for a mole of the formula as it's written. A relative one has the largest as 100, and is null where symmetry forbids the line. Brackets give the direction of the field that is absorbed. Only the main shares of the kinetic energy are given.", "The values leave out spin–orbit coupling.", "The remaining notes are on the crystal's structure and ground state.", "With spin–orbit coupling a gap in r²SCAN is usually too narrow, so it needn't be nearer the real one than the gap without."], "caution": "Some of these results are doubtful; see the notes after them.", "values": {"infrared_active_lines": 87, "strongest_line_cm-1": 1254, "its_intensity_km_per_mol": 2346, "total_intensity_km_per_mol": 16035, "highest_polar_longitudinal_frequency_cm-1": 1330, "lines": [{"frequency_cm-1": 37, "symmetry": "Bg", "relative_intensity": null, "raman_active": true, "kinetic_energy": "Bi 93%"}, {"frequency_cm-1": 40, "symmetry": "Bu (⊥ b)", "relative_intensity": 0, "raman_active": false, "kinetic_energy": "Bi 95%"}, {"frequency_cm-1": 43, "symmetry": "Au (∥ b)", "relative_intensity": 2, "raman_active": false, "kinetic_energy": "Bi 91%"}, {"frequency_cm-1": 45, "symmetry": "Au (∥ b)", "relative_intensity": 10, "raman_active": false, "kinetic_energy": "Bi 78%, O 20%"}, {"frequency_cm-1": 46, "symmetry": "Ag", "relative_intensity": null, "raman_active": true, "kinetic_energy": "Bi 90%"}, {"frequency_cm-1": 52, "symmetry": "Au (∥ b)", "relative_intensity": 11, "raman_active": false, "kinetic_energy": "Bi 79%, O 18%"}, {"frequency_cm-1": 52, "symmetry": "Bu (⊥ b)", "relative_intensity": 0, "raman_active": false, "kinetic_energy": "Bi 92%"}, {"frequency_cm-1": 57, "symmetry": "Ag", "relative_intensity": null, "raman_active": true, "kinetic_energy": "Bi 92%"}, {"frequency_cm-1": 58, "symmetry": "Bg", "relative_intensity": null, "raman_active": true, "kinetic_energy": "Bi 94%"}, {"frequency_cm-1": 59, "symmetry": "Bu (⊥ b)", "relative_intensity": 2, "raman_active": false, "kinetic_energy": "Bi 72%, O 26%"}, {"frequency_cm-1": 61, "symmetry": "Ag", "relative_intensity": null, "raman_active": true, "kinetic_energy": "Bi 93%"}, {"frequency_cm-1": 64, "symmetry": "Au (∥ b)", "relative_intensity": 0, "raman_active": false, "kinetic_energy": "Bi 92%"}, {"frequency_cm-1": 66, "symmetry": "Bg", "relative_intensity": null, "raman_active": true, "kinetic_energy": "Bi 94%"}, {"frequency_cm-1": 66, "symmetry": "Ag", "relative_intensity": null, "raman_active": true, "kinetic_energy": "Bi 88%"}, {"frequency_cm-1": 69, "symmetry": "Au (∥ b)", "relative_intensity": 6, "raman_active": false, "kinetic_energy": "Bi 82%, O 16%"}, {"frequency_cm-1": 71, "symmetry": "Ag", "relative_intensity": null, "raman_active": true, "kinetic_energy": "Bi 92%"}, {"frequency_cm-1": 73, "symmetry": "Au (∥ b)", "relative_intensity": 0, "raman_active": false, "kinetic_energy": "Bi 94%"}, {"frequency_cm-1": 74, "symmetry": "Bu (⊥ b)", "relative_intensity": 0, "raman_active": false, "kinetic_energy": "Bi 96%"}, {"frequency_cm-1": 77, "symmetry": "Bg", "relative_intensity": null, "raman_active": true, "kinetic_energy": "Bi 90%"}, {"frequency_cm-1": 77, "symmetry": "Bu (⊥ b)", "relative_intensity": 0, "raman_active": false, "kinetic_energy": "Bi 95%"}, {"frequency_cm-1": 79, "symmetry": "Bg", "relative_intensity": null, "raman_active": true, "kinetic_energy": "Bi 88%"}, {"frequency_cm-1": 79, "symmetry": "Au (∥ b)", "relative_intensity": 0, "raman_active": false, "kinetic_energy": "Bi 91%"}, {"frequency_cm-1": 82, "symmetry": "Ag", "relative_intensity": null, "raman_active": true, "kinetic_energy": "Bi 92%"}, {"frequency_cm-1": 83, "symmetry": "Ag", "relative_intensity": null, "raman_active": true, "kinetic_energy": "Bi 93%"}, {"frequency_cm-1": 85, "symmetry": "Au (∥ b)", "relative_intensity": 0, "raman_active": false, "kinetic_energy": "Bi 92%"}, {"frequency_cm-1": 88, "symmetry": "Bu (⊥ b)", "relative_intensity": 0, "raman_active": false, "kinetic_energy": "Bi 88%"}, {"frequency_cm-1": 88, "symmetry": "Ag", "relative_intensity": null, "raman_active": true, "kinetic_energy": "Bi 93%"}, {"frequency_cm-1": 89, "symmetry": "Bg", "relative_intensity": null, "raman_active": true, "kinetic_energy": "Bi 94%"}, {"frequency_cm-1": 96, "symmetry": "Bg", "relative_intensity": null, "raman_active": true, "kinetic_energy": "Bi 71%, O 28%"}, {"frequency_cm-1": 96, "symmetry": "Bu (⊥ b)", "relative_intensity": 8, "raman_active": false, "kinetic_energy": "Bi 68%, O 29%"}, {"frequency_cm-1": 99, "symmetry": "Bu (⊥ b)", "relative_intensity": 0, "raman_active": false, "kinetic_energy": "Bi 72%, O 25%"}, {"frequency_cm-1": 102, "symmetry": "Au (∥ b)", "relative_intensity": 0, "raman_active": false, "kinetic_energy": "Bi 85%"}, {"frequency_cm-1": 102, "symmetry": "Ag", "relative_intensity": null, "raman_active": true, "kinetic_energy": "Bi 83%, O 16%"}, {"frequency_cm-1": 108, "symmetry": "Bg", "relative_intensity": null, "raman_active": true, "kinetic_energy": "Bi 84%"}, {"frequency_cm-1": 114, "symmetry": "Au (∥ b)", "relative_intensity": 2, "raman_active": false, "kinetic_energy": "Bi 88%"}, {"frequency_cm-1": 114, "symmetry": "Bg", "relative_intensity": null, "raman_active": true, "kinetic_energy": "O 62%, Bi 35%"}, {"frequency_cm-1": 118, "symmetry": "Ag", "relative_intensity": null, "raman_active": true, "kinetic_energy": "O 70%, Bi 19%"}, {"frequency_cm-1": 119, "symmetry": "Bu (⊥ b)", "relative_intensity": 0, "raman_active": false, "kinetic_energy": "Bi 74%, O 23%"}, {"frequency_cm-1": 124, "symmetry": "Bg", "relative_intensity": null, "raman_active": true, "kinetic_energy": "Bi 82%, O 17%"}, {"frequency_cm-1": 129, "symmetry": "Au (∥ b)", "relative_intensity": 2, "raman_active": false, "kinetic_energy": "Bi 53%, O 40%"}, {"frequency_cm-1": 130, "symmetry": "Ag", "relative_intensity": null, "raman_active": true, "kinetic_energy": "Bi 74%, O 24%"}, {"frequency_cm-1": 135, "symmetry": "Bu (⊥ b)", "relative_intensity": 6, "raman_active": false, "kinetic_energy": "O 75%", "motion": "shifts BO₃ groups"}, {"frequency_cm-1": 137, "symmetry": "Bg", "relative_intensity": null, "raman_active": true, "kinetic_energy": "O 60%, Bi 32%"}, {"frequency_cm-1": 139, "symmetry": "Au (∥ b)", "relative_intensity": 20, "raman_active": false, "kinetic_energy": "O 73%, Bi 20%"}, {"frequency_cm-1": 140, "symmetry": "Bu (⊥ b)", "relative_intensity": 37, "raman_active": false, "kinetic_energy": "O 58%, Bi 38%", "motion": "stretches Bi–O"}, {"frequency_cm-1": 142, "symmetry": "Ag", "relative_intensity": null, "raman_active": true, "kinetic_energy": "Bi 52%, O 44%"}, {"frequency_cm-1": 143, "symmetry": "Bg", "relative_intensity": null, "raman_active": true, "kinetic_energy": "Bi 59%, O 36%"}, {"frequency_cm-1": 146, "symmetry": "Ag", "relative_intensity": null, "raman_active": true, "kinetic_energy": "O 60%, Bi 34%"}, {"frequency_cm-1": 151, "symmetry": "Bg", "relative_intensity": null, "raman_active": true, "kinetic_energy": "Bi 71%, O 28%"}, {"frequency_cm-1": 151, "symmetry": "Au (∥ b)", "relative_intensity": 0, "raman_active": false, "kinetic_energy": "O 87%"}, {"frequency_cm-1": 153, "symmetry": "Bu (⊥ b)", "relative_intensity": 7, "raman_active": false, "kinetic_energy": "O 49%, Bi 47%"}, {"frequency_cm-1": 153, "symmetry": "Ag", "relative_intensity": null, "raman_active": true, "kinetic_energy": "O 62%, Bi 33%"}, {"frequency_cm-1": 156, "symmetry": "Bu (⊥ b)", "relative_intensity": 41, "raman_active": false, "kinetic_energy": "O 49%, Bi 44%"}, {"frequency_cm-1": 158, "symmetry": "Au (∥ b)", "relative_intensity": 4, "raman_active": false, "kinetic_energy": "O 65%, Bi 31%"}, {"frequency_cm-1": 159, "symmetry": "Bg", "relative_intensity": null, "raman_active": true, "kinetic_energy": "Bi 62%, O 34%"}, {"frequency_cm-1": 162, "symmetry": "Bg", "relative_intensity": null, "raman_active": true, "kinetic_energy": "O 69%, Bi 21%", "motion": "shifts BO₃ groups"}, {"frequency_cm-1": 163, "symmetry": "Ag", "relative_intensity": null, "raman_active": true, "kinetic_energy": "O 62%, Bi 27%", "motion": "shifts BO₃ groups"}, {"frequency_cm-1": 164, "symmetry": "Au (∥ b)", "relative_intensity": 3, "raman_active": false, "kinetic_energy": "Bi 54%, O 39%"}, {"frequency_cm-1": 164, "symmetry": "Bu (⊥ b)", "relative_intensity": 4, "raman_active": false, "kinetic_energy": "O 68%, Bi 20%", "motion": "shifts BO₃ groups"}, {"frequency_cm-1": 165, "symmetry": "Ag", "relative_intensity": null, "raman_active": true, "kinetic_energy": "Bi 70%, O 28%"}, {"frequency_cm-1": 167, "symmetry": "Bu (⊥ b)", "relative_intensity": 5, "raman_active": false, "kinetic_energy": "O 72%, Bi 22%"}, {"frequency_cm-1": 173, "symmetry": "Au (∥ b)", "relative_intensity": 1, "raman_active": false, "kinetic_energy": "O 86%"}, {"frequency_cm-1": 176, "symmetry": "Ag", "relative_intensity": null, "raman_active": true, "kinetic_energy": "O 86%"}, {"frequency_cm-1": 177, "symmetry": "Au (∥ b)", "relative_intensity": 5, "raman_active": false, "kinetic_energy": "O 88%", "motion": "turns BO₃ groups"}, {"frequency_cm-1": 178, "symmetry": "Bg", "relative_intensity": null, "raman_active": true, "kinetic_energy": "O 62%, Bi 34%"}, {"frequency_cm-1": 183, "symmetry": "Ag", "relative_intensity": null, "raman_active": true, "kinetic_energy": "O 86%", "motion": "turns BO₃ groups"}, {"frequency_cm-1": 185, "symmetry": "Bu (⊥ b)", "relative_intensity": 0, "raman_active": false, "kinetic_energy": "O 92%", "motion": "turns BO₃ groups"}, {"frequency_cm-1": 188, "symmetry": "Bg", "relative_intensity": null, "raman_active": true, "kinetic_energy": "O 95%"}, {"frequency_cm-1": 196, "symmetry": "Bu (⊥ b)", "relative_intensity": 0, "raman_active": false, "kinetic_energy": "O 82%"}, {"frequency_cm-1": 196, "symmetry": "Bg", "relative_intensity": null, "raman_active": true, "kinetic_energy": "O 85%"}, {"frequency_cm-1": 197, "symmetry": "Bg", "relative_intensity": null, "raman_active": true, "kinetic_energy": "O 61%, Bi 34%"}, {"frequency_cm-1": 201, "symmetry": "Ag", "relative_intensity": null, "raman_active": true, "kinetic_energy": "O 85%"}, {"frequency_cm-1": 201, "symmetry": "Bg", "relative_intensity": null, "raman_active": true, "kinetic_energy": "O 78%, Bi 19%"}, {"frequency_cm-1": 203, "symmetry": "Au (∥ b)", "relative_intensity": 0, "raman_active": false, "kinetic_energy": "O 86%", "motion": "stretches Bi–O"}, {"frequency_cm-1": 207, "symmetry": "Au (∥ b)", "relative_intensity": 4, "raman_active": false, "kinetic_energy": "O 90%"}, {"frequency_cm-1": 212, "symmetry": "Ag", "relative_intensity": null, "raman_active": true, "kinetic_energy": "O 86%"}, {"frequency_cm-1": 214, "symmetry": "Au (∥ b)", "relative_intensity": 0, "raman_active": false, "kinetic_energy": "O 86%"}, {"frequency_cm-1": 216, "symmetry": "Bu (⊥ b)", "relative_intensity": 7, "raman_active": false, "kinetic_energy": "O 89%"}, {"frequency_cm-1": 217, "symmetry": "Ag", "relative_intensity": null, "raman_active": true, "kinetic_energy": "O 88%", "motion": "turns BO₃ groups"}, {"frequency_cm-1": 223, "symmetry": "Bu (⊥ b)", "relative_intensity": 13, "raman_active": false, "kinetic_energy": "O 87%"}, {"frequency_cm-1": 223, "symmetry": "Bg", "relative_intensity": null, "raman_active": true, "kinetic_energy": "O 87%"}, {"frequency_cm-1": 227, "symmetry": "Au (∥ b)", "relative_intensity": 3, "raman_active": false, "kinetic_energy": "O 92%"}, {"frequency_cm-1": 231, "symmetry": "Bu (⊥ b)", "relative_intensity": 3, "raman_active": false, "kinetic_energy": "O 80%, Bi 16%"}, {"frequency_cm-1": 242, "symmetry": "Bu (⊥ b)", "relative_intensity": 20, "raman_active": false, "kinetic_energy": "O 84%"}, {"frequency_cm-1": 244, "symmetry": "Ag", "relative_intensity": null, "raman_active": true, "kinetic_energy": "O 90%"}, {"frequency_cm-1": 252, "symmetry": "Au (∥ b)", "relative_intensity": 0, "raman_active": false, "kinetic_energy": "O 93%"}, {"frequency_cm-1": 254, "symmetry": "Bg", "relative_intensity": null, "raman_active": true, "kinetic_energy": "O 93%", "motion": "turns BO₃ groups"}, {"frequency_cm-1": 259, "symmetry": "Bg", "relative_intensity": null, "raman_active": true, "kinetic_energy": "O 86%"}, {"frequency_cm-1": 261, "symmetry": "Ag", "relative_intensity": null, "raman_active": true, "kinetic_energy": "O 80%", "motion": "shifts BO₃ groups"}, {"frequency_cm-1": 266, "symmetry": "Bu (⊥ b)", "relative_intensity": 7, "raman_active": false, "kinetic_energy": "O 88%", "motion": "stretches Bi–O"}, {"frequency_cm-1": 267, "symmetry": "Ag", "relative_intensity": null, "raman_active": true, "kinetic_energy": "O 90%", "motion": "stretches Bi–O"}, {"frequency_cm-1": 269, "symmetry": "Au (∥ b)", "relative_intensity": 0, "raman_active": false, "kinetic_energy": "O 89%", "motion": "stretches Bi–O"}, {"frequency_cm-1": 280, "symmetry": "Bg", "relative_intensity": null, "raman_active": true, "kinetic_energy": "O 86%", "motion": "stretches Bi–O"}, {"frequency_cm-1": 288, "symmetry": "Au (∥ b)", "relative_intensity": 0, "raman_active": false, "kinetic_energy": "O 91%", "motion": "stretches Bi–O"}, {"frequency_cm-1": 296, "symmetry": "Ag", "relative_intensity": null, "raman_active": true, "kinetic_energy": "O 92%", "motion": "turns BO₃ groups"}, {"frequency_cm-1": 297, "symmetry": "Bu (⊥ b)", "relative_intensity": 6, "raman_active": false, "kinetic_energy": "O 94%", "motion": "turns BO₃ groups"}, {"frequency_cm-1": 297, "symmetry": "Au (∥ b)", "relative_intensity": 3, "raman_active": false, "kinetic_energy": "O 87%", "motion": "stretches Bi–O"}, {"frequency_cm-1": 304, "symmetry": "Ag", "relative_intensity": null, "raman_active": true, "kinetic_energy": "O 92%", "motion": "turns BO₃ groups"}, {"frequency_cm-1": 306, "symmetry": "Bu (⊥ b)", "relative_intensity": 8, "raman_active": false, "kinetic_energy": "O 91%", "motion": "turns BO₃ groups"}, {"frequency_cm-1": 314, "symmetry": "Bg", "relative_intensity": null, "raman_active": true, "kinetic_energy": "O 89%", "motion": "stretches Bi–O"}, {"frequency_cm-1": 324, "symmetry": "Bu (⊥ b)", "relative_intensity": 7, "raman_active": false, "kinetic_energy": "O 95%", "motion": "stretches Bi–O"}, {"frequency_cm-1": 330, "symmetry": "Bg", "relative_intensity": null, "raman_active": true, "kinetic_energy": "O 87%", "motion": "stretches Bi–O"}, {"frequency_cm-1": 332, "symmetry": "Au (∥ b)", "relative_intensity": 0, "raman_active": false, "kinetic_energy": "O 92%", "motion": "stretches Bi–O"}, {"frequency_cm-1": 360, "symmetry": "Bu (⊥ b)", "relative_intensity": 19, "raman_active": false, "kinetic_energy": "O 96%", "motion": "stretches Bi–O"}, {"frequency_cm-1": 365, "symmetry": "Au (∥ b)", "relative_intensity": 35, "raman_active": false, "kinetic_energy": "O 96%", "motion": "stretches Bi–O"}, {"frequency_cm-1": 366, "symmetry": "Bg", "relative_intensity": null, "raman_active": true, "kinetic_energy": "O 96%", "motion": "stretches Bi–O"}, {"frequency_cm-1": 370, "symmetry": "Ag", "relative_intensity": null, "raman_active": true, "kinetic_energy": "O 94%", "motion": "stretches Bi–O"}, {"frequency_cm-1": 383, "symmetry": "Bu (⊥ b)", "relative_intensity": 0, "raman_active": false, "kinetic_energy": "O 98%", "motion": "stretches Bi–O"}, {"frequency_cm-1": 394, "symmetry": "Au (∥ b)", "relative_intensity": 4, "raman_active": false, "kinetic_energy": "O 98%", "motion": "stretches Bi–O"}, {"frequency_cm-1": 397, "symmetry": "Ag", "relative_intensity": null, "raman_active": true, "kinetic_energy": "O 98%", "motion": "stretches Bi–O"}, {"frequency_cm-1": 402, "symmetry": "Bg", "relative_intensity": null, "raman_active": true, "kinetic_energy": "O 97%", "motion": "stretches Bi–O"}, {"frequency_cm-1": 420, "symmetry": "Bu (⊥ b)", "relative_intensity": 7, "raman_active": false, "kinetic_energy": "O 95%", "motion": "stretches Bi–O"}, {"frequency_cm-1": 420, "symmetry": "Bg", "relative_intensity": null, "raman_active": true, "kinetic_energy": "O 98%", "motion": "stretches Bi–O"}, {"frequency_cm-1": 424, "symmetry": "Ag", "relative_intensity": null, "raman_active": true, "kinetic_energy": "O 99%", "motion": "stretches Bi–O"}, {"frequency_cm-1": 430, "symmetry": "Bg", "relative_intensity": null, "raman_active": true, "kinetic_energy": "O 99%", "motion": "stretches Bi–O"}, {"frequency_cm-1": 431, "symmetry": "Au (∥ b)", "relative_intensity": 0, "raman_active": false, "kinetic_energy": "O 92%", "motion": "stretches Bi–O"}, {"frequency_cm-1": 437, "symmetry": "Ag", "relative_intensity": null, "raman_active": true, "kinetic_energy": "O 97%", "motion": "stretches Bi–O"}, {"frequency_cm-1": 468, "symmetry": "Bu (⊥ b)", "relative_intensity": 30, "raman_active": false, "kinetic_energy": "O 94%", "motion": "stretches Bi–O"}, {"frequency_cm-1": 469, "symmetry": "Ag", "relative_intensity": null, "raman_active": true, "kinetic_energy": "O 99%", "motion": "stretches Bi–O"}, {"frequency_cm-1": 471, "symmetry": "Bg", "relative_intensity": null, "raman_active": true, "kinetic_energy": "O 99%", "motion": "stretches Bi–O"}, {"frequency_cm-1": 481, "symmetry": "Au (∥ b)", "relative_intensity": 2, "raman_active": false, "kinetic_energy": "O 93%", "motion": "stretches Bi–O"}, {"frequency_cm-1": 513, "symmetry": "Bg", "relative_intensity": null, "raman_active": true, "kinetic_energy": "O 97%", "motion": "stretches Bi–O"}, {"frequency_cm-1": 514, "symmetry": "Ag", "relative_intensity": null, "raman_active": true, "kinetic_energy": "O 97%", "motion": "stretches Bi–O"}, {"frequency_cm-1": 515, "symmetry": "Bu (⊥ b)", "relative_intensity": 9, "raman_active": false, "kinetic_energy": "O 95%", "motion": "stretches Bi–O"}, {"frequency_cm-1": 517, "symmetry": "Au (∥ b)", "relative_intensity": 1, "raman_active": false, "kinetic_energy": "O 97%", "motion": "stretches Bi–O"}, {"frequency_cm-1": 528, "symmetry": "Au (∥ b)", "relative_intensity": 1, "raman_active": false, "kinetic_energy": "O 93%", "motion": "stretches Bi–O"}, {"frequency_cm-1": 528, "symmetry": "Ag", "relative_intensity": null, "raman_active": true, "kinetic_energy": "O 97%", "motion": "stretches Bi–O"}, {"frequency_cm-1": 528, "symmetry": "Bu (⊥ b)", "relative_intensity": 4, "raman_active": false, "kinetic_energy": "O 97%", "motion": "stretches Bi–O"}, {"frequency_cm-1": 537, "symmetry": "Bg", "relative_intensity": null, "raman_active": true, "kinetic_energy": "O 96%", "motion": "stretches Bi–O"}, {"frequency_cm-1": 571, "symmetry": "Bg", "relative_intensity": null, "raman_active": true, "kinetic_energy": "O 90%", "motion": "bends BO₃ groups"}, {"frequency_cm-1": 575, "symmetry": "Bu (⊥ b)", "relative_intensity": 2, "raman_active": false, "kinetic_energy": "O 91%", "motion": "bends BO₃ groups"}, {"frequency_cm-1": 576, "symmetry": "Ag", "relative_intensity": null, "raman_active": true, "kinetic_energy": "O 93%", "motion": "bends BO₃ groups"}, {"frequency_cm-1": 580, "symmetry": "Ag", "relative_intensity": null, "raman_active": true, "kinetic_energy": "O 94%", "motion": "bends BO₃ groups"}, {"frequency_cm-1": 580, "symmetry": "Au (∥ b)", "relative_intensity": 1, "raman_active": false, "kinetic_energy": "O 92%", "motion": "bends BO₃ groups"}, {"frequency_cm-1": 584, "symmetry": "Bu (⊥ b)", "relative_intensity": 2, "raman_active": false, "kinetic_energy": "O 94%", "motion": "bends BO₃ groups"}, {"frequency_cm-1": 585, "symmetry": "Au (∥ b)", "relative_intensity": 0, "raman_active": false, "kinetic_energy": "O 93%", "motion": "bends BO₃ groups"}, {"frequency_cm-1": 590, "symmetry": "Bg", "relative_intensity": null, "raman_active": true, "kinetic_energy": "O 94%", "motion": "bends BO₃ groups"}, {"frequency_cm-1": 607, "symmetry": "Bu (⊥ b)", "relative_intensity": 4, "raman_active": false, "kinetic_energy": "O 92%", "motion": "bends BO₃ groups"}, {"frequency_cm-1": 608, "symmetry": "Ag", "relative_intensity": null, "raman_active": true, "kinetic_energy": "O 93%", "motion": "bends BO₃ groups"}, {"frequency_cm-1": 611, "symmetry": "Bg", "relative_intensity": null, "raman_active": true, "kinetic_energy": "O 94%", "motion": "bends BO₃ groups"}, {"frequency_cm-1": 613, "symmetry": "Au (∥ b)", "relative_intensity": 0, "raman_active": false, "kinetic_energy": "O 95%", "motion": "bends BO₃ groups"}, {"frequency_cm-1": 621, "symmetry": "Bg", "relative_intensity": null, "raman_active": true, "kinetic_energy": "O 90%", "motion": "bends BO₃ groups"}, {"frequency_cm-1": 627, "symmetry": "Au (∥ b)", "relative_intensity": 0, "raman_active": false, "kinetic_energy": "O 91%", "motion": "bends BO₃ groups"}, {"frequency_cm-1": 630, "symmetry": "Ag", "relative_intensity": null, "raman_active": true, "kinetic_energy": "O 91%", "motion": "bends BO₃ groups"}, {"frequency_cm-1": 630, "symmetry": "Bu (⊥ b)", "relative_intensity": 0, "raman_active": false, "kinetic_energy": "O 90%", "motion": "bends BO₃ groups"}, {"frequency_cm-1": 691, "symmetry": "Bu (⊥ b)", "relative_intensity": 2, "raman_active": false, "kinetic_energy": "B 79%, O 21%", "motion": "bends BO₃ groups"}, {"frequency_cm-1": 691, "symmetry": "Ag", "relative_intensity": null, "raman_active": true, "kinetic_energy": "B 79%, O 21%", "motion": "bends BO₃ groups"}, {"frequency_cm-1": 691, "symmetry": "Bg", "relative_intensity": null, "raman_active": true, "kinetic_energy": "B 78%, O 22%", "motion": "bends BO₃ groups"}, {"frequency_cm-1": 691, "symmetry": "Au (∥ b)", "relative_intensity": 14, "raman_active": false, "kinetic_energy": "B 78%, O 22%", "motion": "bends BO₃ groups"}, {"frequency_cm-1": 727, "symmetry": "Ag", "relative_intensity": null, "raman_active": true, "kinetic_energy": "B 78%, O 21%", "motion": "bends BO₃ groups"}, {"frequency_cm-1": 728, "symmetry": "Au (∥ b)", "relative_intensity": 0, "raman_active": false, "kinetic_energy": "B 78%, O 22%", "motion": "bends BO₃ groups"}, {"frequency_cm-1": 729, "symmetry": "Bu (⊥ b)", "relative_intensity": 0, "raman_active": false, "kinetic_energy": "B 77%, O 23%", "motion": "bends BO₃ groups"}, {"frequency_cm-1": 730, "symmetry": "Bg", "relative_intensity": null, "raman_active": true, "kinetic_energy": "B 76%, O 24%", "motion": "bends BO₃ groups"}, {"frequency_cm-1": 905, "symmetry": "Au (∥ b)", "relative_intensity": 0, "raman_active": false, "kinetic_energy": "O 100%", "motion": "stretches B–O symmetrically"}, {"frequency_cm-1": 907, "symmetry": "Ag", "relative_intensity": null, "raman_active": true, "kinetic_energy": "O 100%", "motion": "stretches B–O symmetrically"}, {"frequency_cm-1": 907, "symmetry": "Bg", "relative_intensity": null, "raman_active": true, "kinetic_energy": "O 100%", "motion": "stretches B–O symmetrically"}, {"frequency_cm-1": 909, "symmetry": "Bu (⊥ b)", "relative_intensity": 0, "raman_active": false, "kinetic_energy": "O 100%", "motion": "stretches B–O symmetrically"}, {"frequency_cm-1": 921, "symmetry": "Ag", "relative_intensity": null, "raman_active": true, "kinetic_energy": "O 99%", "motion": "stretches B–O symmetrically"}, {"frequency_cm-1": 921, "symmetry": "Bu (⊥ b)", "relative_intensity": 0, "raman_active": false, "kinetic_energy": "O 99%", "motion": "stretches B–O symmetrically"}, {"frequency_cm-1": 922, "symmetry": "Au (∥ b)", "relative_intensity": 0, "raman_active": false, "kinetic_energy": "O 99%", "motion": "stretches B–O symmetrically"}, {"frequency_cm-1": 923, "symmetry": "Bg", "relative_intensity": null, "raman_active": true, "kinetic_energy": "O 99%", "motion": "stretches B–O symmetrically"}, {"frequency_cm-1": 1184, "symmetry": "Bu (⊥ b)", "relative_intensity": 33, "raman_active": false, "kinetic_energy": "B 75%, O 25%", "motion": "stretches B–O antisymmetrically"}, {"frequency_cm-1": 1186, "symmetry": "Bg", "relative_intensity": null, "raman_active": true, "kinetic_energy": "B 75%, O 25%", "motion": "stretches B–O antisymmetrically"}, {"frequency_cm-1": 1186, "symmetry": "Au (∥ b)", "relative_intensity": 0, "raman_active": false, "kinetic_energy": "B 74%, O 26%", "motion": "stretches B–O antisymmetrically"}, {"frequency_cm-1": 1187, "symmetry": "Ag", "relative_intensity": null, "raman_active": true, "kinetic_energy": "B 74%, O 26%", "motion": "stretches B–O antisymmetrically"}, {"frequency_cm-1": 1202, "symmetry": "Bu (⊥ b)", "relative_intensity": 91, "raman_active": false, "kinetic_energy": "B 74%, O 26%", "motion": "stretches B–O antisymmetrically"}, {"frequency_cm-1": 1210, "symmetry": "Ag", "relative_intensity": null, "raman_active": true, "kinetic_energy": "B 74%, O 25%", "motion": "stretches B–O antisymmetrically"}, {"frequency_cm-1": 1210, "symmetry": "Bg", "relative_intensity": null, "raman_active": true, "kinetic_energy": "B 73%, O 27%", "motion": "stretches B–O antisymmetrically"}, {"frequency_cm-1": 1216, "symmetry": "Au (∥ b)", "relative_intensity": 0, "raman_active": false, "kinetic_energy": "B 73%, O 27%", "motion": "stretches B–O antisymmetrically"}, {"frequency_cm-1": 1252, "symmetry": "Ag", "relative_intensity": null, "raman_active": true, "kinetic_energy": "B 76%, O 24%", "motion": "stretches B–O antisymmetrically"}, {"frequency_cm-1": 1254, "symmetry": "Bu (⊥ b)", "relative_intensity": 100, "raman_active": false, "kinetic_energy": "B 76%, O 24%", "motion": "stretches B–O antisymmetrically"}, {"frequency_cm-1": 1259, "symmetry": "Au (∥ b)", "relative_intensity": 0, "raman_active": false, "kinetic_energy": "B 75%, O 25%", "motion": "stretches B–O antisymmetrically"}, {"frequency_cm-1": 1271, "symmetry": "Bg", "relative_intensity": null, "raman_active": true, "kinetic_energy": "B 75%, O 25%", "motion": "stretches B–O antisymmetrically"}, {"frequency_cm-1": 1277, "symmetry": "Bu (⊥ b)", "relative_intensity": 35, "raman_active": false, "kinetic_energy": "B 76%, O 24%", "motion": "stretches B–O antisymmetrically"}, {"frequency_cm-1": 1302, "symmetry": "Ag", "relative_intensity": null, "raman_active": true, "kinetic_energy": "B 74%, O 26%", "motion": "stretches B–O antisymmetrically"}, {"frequency_cm-1": 1313, "symmetry": "Au (∥ b)", "relative_intensity": 17, "raman_active": false, "kinetic_energy": "B 74%, O 26%", "motion": "stretches B–O antisymmetrically"}, {"frequency_cm-1": 1326, "symmetry": "Bg", "relative_intensity": null, "raman_active": true, "kinetic_energy": "B 74%, O 26%", "motion": "stretches B–O antisymmetrically"}]}, "structure": {"cell": {"a": 11.14, "b": 6.635, "c": 11.083, "beta": 90.89}, "sites": [["Bi", "4e", 0.0036, 0.0769, 0.1585], ["Bi", "4e", 0.1565, 0.5639, 0.0199], ["Bi", "4e", 0.3053, 0.0489, 0.9908], ["Bi", "4e", 0.492, 0.0167, 0.3467], ["B", "4e", 0.2518, 0.2346, 0.7661], ["B", "4e", 0.2754, 0.7423, 0.2453], ["O", "4e", -0.0003, 0.6036, 0.8946], ["O", "4e", 0.1165, 0.5996, 0.5041], ["O", "4e", 0.1595, 0.678, 0.2206], ["O", "4e", 0.1783, 0.2299, 0.8665], ["O", "4e", 0.2123, 0.1847, 0.1586], ["O", "4e", 0.3127, 0.7119, 0.8604], ["O", "4e", 0.3524, 0.7449, 0.6481], ["O", "4e", 0.3645, 0.1568, 0.7828], ["O", "4e", 0.421, 0.1547, 0.5135]], "relaxed_in": "r²SCAN", "starting_structure": "a measured one from the Crystallography Open Database"}, "ground_state": {"method": "r²SCAN", "program": "dft", "energy_above_hull_meV_per_atom": 0, "magnetic_order": "none"}, "notes_on_the_results": {"notes": ["The second strongest line, at 1202 cm⁻¹, is 91% as strong as the strongest, so a small error could make them change places.", "The Born charges, as means over directions and each element's atoms, are 4.50 for Bi, 2.22 for B and −2.49 for O. A line's dipole needn't follow from the mean Born charges, since their principal values run from 3.57 to 6.00 for Bi, from 0.44 to 3.88 for B and from −4.08 to −1.11 for O.", "The remaining notes are on the crystal's structure and ground state.", "The ground state's band edges weren't searched for again with spin–orbit coupling, so its gap with that may be too wide.", "Without spin–orbit coupling, a wide gap in r²SCAN of an oxide of Bi is typically within about 10% of the measured edge of absorption."]}, "run_times": {"this_property": ["r²SCAN DFPT Γ-point phonons, permittivity and Born charges with their ground state (60 atoms, 12 k-points, further k-points of its own for the field's response): 4.5 min on 16 vCPUs (AMD EPYC).", "r²SCAN DFPT Γ-point phonons with their ground state (60 atoms, 54 k-points): 20 min on 16 vCPUs (AMD EPYC).", "Together these used 6.6 vCPU-hours."]}}